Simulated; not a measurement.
{"formula": "Gd2W2O9", "space_group": "Cmcm", "property": "effective masses", "method": {"name": "r²SCAN without spin–orbit coupling or phonons, as the bare bands' conductivity masses, averaged over each edge's carriers at 300 K", "program": "The DFT code and BoltzTraP2 26.3.1", "known_error": "We have no test on magnets or on bands as narrow as its holes', whose masses depend strongly on the functional, and whose real carriers often hop as small polarons."}, "notes": ["A carrier's mass is the harmonic mean over directions.", "The distance to the next band is the least at one k-point, among the states within 0.1 eV of the edge.", "The masses are averaged over magnetic domains.", "Spin–orbit coupling on its heavy atoms can change the masses markedly.", "The moments are held in their order, which a real crystal may have lost at 300 K. Another order, even of nearly the same energy, can halve or double a heavy mass.", "Values are capped at 50 mₑ. A heavier mass is only rough, and the interpolation's noise can make it far too light.", "Coordinates of k are in the reciprocal axes of the conventional cell.", "The remaining notes are on the crystal's structure and ground state.", "The gap in r²SCAN is typically 20 to 30% too narrow, by our tests.", "With spin–orbit coupling a gap in r²SCAN is usually too narrow, so it needn't be nearer the real one than the gap without.", "r²SCAN can choose the wrong magnetic order, or give one to a crystal that really has none."], "caution": "The crystal's structure or ground state is in some doubt; see the notes after the results.", "structure": {"cell": {"a": 15.49, "b": 11.803, "c": 7.144}, "sites": [["Gd", "8e", 0.2738, 0, 0], ["Gd", "8g", 0.1426, 0.2308, 0.25], ["W", "4a", 0, 0, 0], ["W", "4c", 0, 0.4529, 0.25], ["W", "8g", 0.1227, 0.7718, 0.25], ["O", "4b", 0, 0.5, 0], ["O", "4c", 0, 0.0581, 0.25], ["O", "4c", 0, 0.302, 0.25], ["O", "4c", 0, 0.7316, 0.25], ["O", "8g", 0.1192, 0.4692, 0.25], ["O", "8g", 0.2124, 0.0795, 0.25], ["O", "8g", 0.2317, 0.8439, 0.25], ["O", "16h", 0.0861, 0.1084, 0.5604], ["O", "16h", 0.1476, 0.3173, 0.5496]], "relaxed_in": "r²SCAN", "starting_structure": "a calculated one from the Materials Project"}, "values": {"electron_mass_mₑ": 1.4, "electron_masses_by_direction_mₑ": {"along c": 0.48, "along b": "over 50", "along a": "over 50"}, "electron_density_of_states_mass_mₑ": 5.2, "effective_density_of_conduction_states_at_300_K_per_cm3": 3e+20, "conduction_bottom_at": "Γ", "distance_to_the_next_conduction_band_of_its_spin_eV": 0.1, "hole_mass_mₑ": 33, "hole_masses_by_direction_mₑ": {"along c": 28, "along a": 33, "along b": 40}, "hole_density_of_states_mass_mₑ": 18, "effective_density_of_valence_states_at_300_K_per_cm3": 1.9e+21, "valence_top_at": "zone-boundary point k = (0.5, 0.5, 0.5)", "distance_to_the_next_valence_band_of_its_spin_eV": 0.0}, "ground_state": {"method": "r²SCAN", "program": "dft", "energy_above_hull_meV_per_atom": 58, "magnetic_order": "antiferromagnetic", "kind_of_order_is_decided_in_this_method": false}, "notes_on_the_results": {"notes": ["Electrons, whose edge lies at Γ: 0.48 mₑ along c, 180 along b and 4900 along a, with a harmonic mean of 1.43. Their density-of-states mass, with all bands and valleys, is 5.20 mₑ. At the edge's own wavevector, the next band of its spin lies 0.19 eV higher. Among the states within 0.1 eV of the edge, that vertical distance falls to about 0.10 eV.", "The remaining notes are on the crystal's structure and ground state.", "The crystal's relaxation began in space group C222_1 with 52 atoms in the primitive cell, and ended within 0.03 Å of the higher symmetry of space group Cmcm.", "Another structure of this formula, one from the Materials Project in space group P2_1/c, lies 58 meV per atom below the crystal.", "The magnetic order is undecided, since the lowest states are too close to rank with confidence.", "The ground state's band edges weren't searched for again with spin–orbit coupling, so its gap with that may be too wide."]}, "run_times": {"this_property": ["r²SCAN single point with band energies, 10 runs (52 atoms, 72 k-points, spin-polarised): from 70 s (bands at 2 k-points) to 17 min (bands at 160 k-points) on 16 vCPUs, summing to 57 min.", "BoltzTraP2, band interpolation and Boltzmann transport (52 atoms, 26 bands, 450 irreducible k-points): 5 s on 4 vCPUs (AMD EPYC).", "Together these used 15 vCPU-hours."]}}